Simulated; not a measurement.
{"formula": "YScCu2", "space_group": "P4/mmm", "property": "orbital make-up of the electronic states", "method": {"name": "r²SCAN, with Löwdin's projections of the states", "program": "our DFT code", "known_error": "In our tests on 61 crystals, our DFT code and VASP agreed within 0.05 eV on a centre and 1 point on a share nine times in ten, but another choice of orbitals often changes a share by 10 to 60% of itself, and typically moves a centre by 0.1 eV, or by 0.3 for an early metal's d and 0.7 for a metal's p."}, "notes": ["Our DFT code projects the states on free atoms' orbitals, made orthogonal by Löwdin's method, and our own script averages over energy, so counts and shares are approximate.", "A shell's centre is the mean energy of the middle 80% of its filled states, over all its element's atoms, and its marks are the means around their 10% and 90% points. Its count includes its share of the bonds, so a formally empty shell has one too.", "Energies are from the Fermi level, and states are counted down to −12 eV, or −17 for Y 4d and Sc 3d. A shell may have gaps between its marks, so its centre is a mean and needn't be a level. Weight in a distant band can pull a mark far out, and the centre too.", "Densities of states are of both spins, and are converged to about 5%, except beside narrow peaks and in dips. Those at the Fermi level are averaged over about 0.1 eV, so beside a steep edge they take in its tail.", "The rest of the states lies in shells that aren't named, such as most elements' outer s, or in no orbital, as between the atoms. Most metals' empty p shells aren't projected on, so their neighbours' counts and shares take in part of that weight.", "The d shells of Y and Sc are wide enough to take in part of the neighbours' states, so their weight in the filled states and at the Fermi level can be too high."], "caution": "The crystal's structure or ground state is in some doubt; see the notes after the results.", "structure": {"cell": {"a": 4.74, "c": 3.359}, "sites": [["Y", "1a", 0, 0, 0], ["Sc", "1c", 0.5, 0.5, 0], ["Cu", "2e", 0, 0.5, 0.5]], "relaxed_in": "r²SCAN", "starting_structure": "a calculated one from the Alexandria database"}, "values": {"filled_shells": {"Y 4d": {"electrons_per_atom": 2.4, "centre_eV": -2.16, "lower_mark_eV": -4.2, "upper_mark_eV": -0.3}, "Sc 3d": {"electrons_per_atom": 1.8, "centre_eV": -1.68, "lower_mark_eV": -3.9, "upper_mark_eV": -0.2}, "Cu 3d": {"electrons_per_atom": 9.7, "centre_eV": -3.24, "lower_mark_eV": -3.7, "upper_mark_eV": -2.7}}, "states_at_the_fermi_level_per_eV_per_atom": 0.57, "mean_states_per_eV_per_atom_in_ranges_from_the_fermi_level": {"−1.5 to 0 eV": 0.59, "−0.3 to 0 eV": 0.63, "0 to 0.3 eV": 0.56, "0 to 1.5 eV": 0.81}, "shares_at_the_fermi_level_percent": {"Sc 3d": 35, "Y 4d": 30, "Cu 3d": 8, "the rest": 27}, "states_at_the_fermi_level_per_eV_per_atom_of_its_element": {"Y 4d": 0.69, "Sc 3d": 0.79, "Cu 3d": 0.095}}, "ground_state": {"method": "r²SCAN", "program": "our DFT code", "energy_above_hull_meV_per_atom": 43, "magnetic_order": "none"}, "notes_on_the_results": {"notes": ["Within 1.5 eV of the Fermi level the density of states, per eV and atom and averaged over about 0.1 eV, is highest (2.16) at +0.70 eV. It stays above half of that from +0.53 to +0.88 eV. Within 1.5 eV of the Fermi level it is lowest (0.13) at +1.10 eV.", "The remaining notes are on the crystal's structure and ground state.", "Another structure of this formula, one from Alexandria in space group P4/mmm too but with its atoms arranged differently, lies 24 meV per atom below the crystal."]}, "run_times": {"this_property": ["Our DFT code, r²SCAN single point with density of states (4 atoms, 704 k-points, 3,920-point k-mesh for the density of states): 37 s on 4 vCPUs (Intel Xeon)."]}}